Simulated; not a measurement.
{"step": "AlF2* → AlF* + F*", "face": "Ir(111)", "about": "Part of a network of reactions for the thermal atomic layer deposition of Ir on itself. The slab was cut from the crystal at rev-vdW-DF2's lattice (a = 3.859 Å), and is 11.1 Å thick, with its lowest 67% of atoms held. In rev-vdW-DF2's tests of this slab with Cl, CO and an adatom, a finer k-mesh than the energies' moved an energy of adsorption by up to 0.02 eV (1.0%), a wider cell (where the site was the same) by 0.05 eV (2.3%), and more held layers by 0.06 eV (2.9%), where the percentages are of those energies' mean size.", "method": "Plane-wave PAW DFT in our DFT code. rev-vdW-DF2 made the structures and vibrations, from starts that learned potentials proposed, and r²SCAN+rVV10, optB88-vdW and RPBE are single points on those structures. optB88-vdW is close kin to rev-vdW-DF2, so their agreement shows little, and RPBE has no dispersion, so it binds large fragments too weakly. A star marks what is adsorbed. Each fragment is alone in its cell on a clean face, where a film that grows is crowded and rough. Energies are electronic, with no zero-point energy unless they say so. The slab is Ir96, with its lowest 64 atoms held, in a cell of 1.03 nm² by 27.5 Å, with a dipole correction. Its k-mesh is 2×2 shifted for structures and 3×3 shifted for energies, which are extrapolated from a Gaussian smearing of 0.2 eV. Each energy had a search for lower electronic states. rev-vdW-DF2's also tested for a magnet, and the other methods have spin only where it found one. Wavenumbers are with the slab held still, so by the reduced mass the stretch of a bond to one of its atoms is too low, by up to about half where that atom is much the lighter. Reactants and products are each at their lowest found, and apart, from runs that aren't among those timed here. Atoms count as bonded within 1.22 times the sum of their covalent radii plus 0.1 Å, and hollows of different stacking aren't told apart.", "search": "The learned potential PET-MAD began 18 scans and 40 guesses with the bonds half made, and refined the lowest, which it also tried at 24 other places. Another learned potential climbed from 32 copies of the lowest tops. DFT tried 3 of the lowest paths, and a lower one may exist. Moves between sites and conformers are taken to be faster than the step. One calculator jumped between all these structures, which is the likely cause of any warning on its trajectory's energy.", "known_errors": ["Against 15 barriers of small molecules on Ru, Rh, Ir and NiAl, derived from measurements (three are those of functionals that match molecular beams, one of them RPBE), the mean absolute error was 0.41 eV (46% of the mean size) in rev-vdW-DF2, 0.50 (55%) in r²SCAN+rVV10, 0.35 (39%) in optB88-vdW and 0.16 (18%) in RPBE. On average rev-vdW-DF2 put the 7 from the gas 0.56 eV (77%) too low, the 5 splittings on the surface 0.29 eV (31%) too low and the 3 recombinations 0.28 eV (22%) too high. In rev-vdW-DF2, 29 differences between them of over 0.2 eV (0.87 on average) were 58% off, and 86% had the right sign. So rev-vdW-DF2 missed our pass mark (0.2 eV and 25%, with differences under 50% off and 85% right in sign). RPBE met it. Trends between faces are barely tested. No measured case had a halogen, a precursor or a large ligand, or was on Mo or a silicide.", "In all 26 whole reactions that were checked against tabulated enthalpies (of metal halides, carbonyls and RuO₄), all four methods put the way from the gaseous precursor to the film too far uphill, by a mean 1.6 to 1.9 eV a molecule (47% to 57% of the mean size). Their spread doesn't show this error, and how it's shared among the steps is unknown.", "A random 162 steps were searched again on PET-MAD alone, about three times as hard and from another seed. In rev-vdW-DF2 its top was over 0.1 eV lower (about 14% of a typical barrier) in 24, and that much higher in 11. Only 10 of the lower ones were converged saddles that lead to the products, and those were at most 0.5 eV lower.", "As a test of the program alone, VASP made r²SCAN+rVV10 single points on the same structures for 1099 steps of smaller fragments without spin. Its barriers differed from our DFT code's by a mean 0.004 eV (0.6% of their mean size), and by at most 0.03."], "outcome": "The top is a saddle that was converged on DFT's forces, with a negative curvature along its mode. DFT relaxations from its two sides gave the structures before and after it. Those could stop at 0.05 eV/Å, so either may be a shelf and no true minimum.", "top_above_the_reactants_eV": {"rev-vdW-DF2": 1.25, "r²SCAN+rVV10": 1.31, "optB88-vdW": 1.29, "RPBE": 1.26, "range": "0.06 eV, 5% of their mean size (0.06 eV without RPBE)"}, "reaction_energy_eV": {"rev-vdW-DF2": 1.07, "r²SCAN+rVV10": 1.1, "optB88-vdW": 1.12, "RPBE": 1.07, "range": "0.05 eV, 5% of their mean size (0.05 eV without RPBE)", "signs": "agree"}, "rates": {"about": "By transition-state theory, at kT/h over the highest in free energy of the top and the two sides, with no tunnelling, diffusion or count of equivalent paths. Where two fragments meet, a constant is per site, and is to be multiplied by both coverages. The adsorbate's atoms vibrate harmonically on a rigid slab, with imaginary modes and those under 50 cm⁻¹ raised to that, which understates the entropy of what is loosely bound.", "°C": [200, 300, 400], "forward": {"rev-vdW-DF2_zero_point_change_to_the_top_eV": -0.02, "rev-vdW-DF2_prefactor_over_the_top_at_300_°C_per_s": "2.1e+12", "log10_rate_constant_per_s": {"rev-vdW-DF2": [-0.8, 1.5, 3.1], "r²SCAN+rVV10": [-1.5, 1.0, 2.7], "optB88-vdW": [-1.3, 1.1, 2.8], "RPBE": [-0.9, 1.4, 3.0], "range": [0.7, 0.5, 0.4], "range_without_RPBE": [0.7, 0.5, 0.4]}}, "backward": {"rev-vdW-DF2_zero_point_change_to_the_top_eV": -0.01, "rev-vdW-DF2_prefactor_over_the_top_at_300_°C_per_s": "2.4e+12", "log10_rate_constant_per_s": {"rev-vdW-DF2": [10.6, 10.9, 11.2], "r²SCAN+rVV10": [10.2, 10.6, 10.9], "optB88-vdW": [10.6, 10.9, 11.2], "RPBE": [10.5, 10.8, 11.0], "range": [0.4, 0.3, 0.3], "range_without_RPBE": [0.4, 0.3, 0.3]}}}, "in_rev-vdW-DF2": {"apart": {"AlF2*": "Al to 3 Ir", "AlF*": "Al to 3 Ir", "F*": "F to 1 Ir"}, "along_the_path": {"before": {"eV_against_the_top_on_the_structures_mesh": -1.25, "parting_Al1–F2_Å": 1.72, "bonded": "Al to 3 Ir"}, "top": {"eV_against_the_top_on_the_structures_mesh": 0.0, "parting_Al1–F2_Å": 3.6, "bonded": "Al to 4 Ir; F to 1 Ir"}, "after": {"eV_against_the_top_on_the_structures_mesh": -0.13, "parting_Al1–F2_Å": 4.21, "bonded": "Al to 3 Ir; F to 1 Ir"}}, "at_the_top": {"bonds_to_the_slab_Å": {"Al1–Ir(s)": [2.42, 2.44, 3.06, 3.12], "F2–Ir(s)": [1.96]}, "own_bonds_Å": {"Al1–F3": 1.65}, "bader_charge_e": 0.67, "bader_charges_e": {"Al1": 2.1, "F2": -0.58, "F3": -0.86}, "work_function_eV": {"clean": 5.75, "with_it": 6.31}, "d_band_centre_of_the_bonded_atoms_when_clean_eV": -2.13, "largest_move_of_a_slab_atom_Å": 0.08, "wavenumbers_cm-1": "64i 91 103 109 116 206 262 487 860", "structure_Å": "Al1 0.00 0.00 2.00; F2 2.72 -2.36 2.03; F3 -0.05 0.06 3.64; Ir(s) -0.05 -2.33 0.02; Ir(s) -1.45 0.04 0.04; Ir(s) 1.40 0.06 0.02; Ir(s) -0.02 2.42 0.03; Ir(s) 2.72 -2.33 0.07"}}, "run_times": ["a search for a fragment's poses with the learned potential PET-MAD (99 atoms): 408 s on 16 vCPUs (AMD EPYC).", "a search for a step's saddles with the learned potential PET-MAD (99 atoms): 1,263 s on 16 vCPUs (AMD EPYC).", "rev-vdW-DF2 search for a saddle and its ends in our DFT code, with the learned potential PET-MAD choosing the steps (99 atoms): 1,028 s on 16 vCPUs (AMD EPYC).", "rev-vdW-DF2 relaxation of a slab in our DFT code (96 atoms): 58 s on 16 vCPUs (AMD EPYC).", "rev-vdW-DF2 single point on a slab in our DFT code, with a search for lower electronic states, 3 runs (96 to 99 atoms): 30 to 603 s each on 16 vCPUs (AMD EPYC).", "r²SCAN+rVV10 single point on a slab in our DFT code, with a search for lower electronic states, 2 runs (96 to 99 atoms): 206 to 487 s each on 16 vCPUs (AMD EPYC, Intel Xeon).", "optB88-vdW single point on a slab in our DFT code, with a search for lower electronic states, 2 runs (96 to 99 atoms): 52 to 82 s each on 16 vCPUs (AMD EPYC).", "RPBE single point on a slab in our DFT code, with a search for lower electronic states, 2 runs (96 to 99 atoms): 39 to 58 s each on 16 vCPUs (AMD EPYC).", "searches for saddles and their ends with a learned potential, and not DFT (99 atoms): 12 s on one shared H100.", "rev-vdW-DF2 force constants of an adsorbate by finite differences in our DFT code (99 atoms): 443 s on 16 vCPUs (AMD EPYC)."]}